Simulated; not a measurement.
{"formula": "Rb2Pd3HfS6", "space_group": "Fmmm", "property": "band gap", "method": {"name": "HSE06, without phonons or spin–orbit coupling, but for the values that name the coupling", "program": "dft", "known_error": "In our tests on nine compounds of Pd, Pt or Ir without moments, none an oxide, fluoride or chloride, HSE06 missed the measured gap by 0.3 eV on average, either way."}, "notes": ["HSE06's band edges were sought on its k-mesh, at points where the ground state's bands lie at or near their edges, and where its own levels pointed to a narrower gap. So a place that symmetry doesn't fix is usually taken from those bands, and is only rough.", "The change that spin–orbit coupling makes to the gap is from HSE06 made self-consistent with it.", "Coordinates of k are in the reciprocal axes of the conventional cell."], "values": {"band_gap_eV": 2.19, "gap_type": "indirect", "valence_top_at": "near k = (0.67, 0, 0)", "conduction_bottom_at": "zone-boundary point k = (0, 1, 1)", "least_direct_gap_eV": 2.3, "least_direct_gap_at": "near k = (0.86, 0, 0)", "band_gap_with_spin_orbit_eV": 2.19, "least_direct_gap_with_spin_orbit_eV": 2.3}, "structure": {"cell": {"a": 9.691, "b": 14.525, "c": 16.742}, "sites": [["Rb", "8f", 0.25, 0.25, 0.25], ["Rb", "8h", 0, 0.1948, 0], ["Pd", "8g", 0.3306, 0, 0], ["Pd", "16n", 0.1649, 0, 0.1619], ["Hf", "8i", 0, 0, 0.3329], ["S", "16m", 0, 0.1054, 0.2088], ["S", "32p", 0.1806, 0.1067, 0.3954]], "relaxed_in": "r²SCAN", "starting_structure": "a guess, made by putting other elements into another crystal's structure, and relaxing or resizing it with learned potentials"}, "ground_state": {"method": "r²SCAN", "program": "dft", "energy_above_hull_meV_per_atom": 0, "band_gap_eV": 1.41, "band_gap_with_spin_orbit_eV": 1.41, "magnetic_order": "none"}, "notes_on_the_results": {"notes": ["At their nearest, the two edges' k-points lie 0.22 Å⁻¹ apart."]}, "run_times": {"this_property": ["HSE06 single point with band energies (24 atoms, 3×3×3 k-mesh, bands at 8 k-points): 70 s on 32 vCPUs (Intel Xeon).", "HSE06 single point with band energies (24 atoms, 9 k-points, bands at 2 k-points): 36 s on 16 vCPUs (Intel Xeon).", "HSE06+SOC single point with band energies (24 atoms, 9 k-points, bands at 2 k-points): 3.2 min on 32 vCPUs (Intel Xeon).", "Together these used 2.5 vCPU-hours."]}}